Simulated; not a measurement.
{"formula": "Y4Ru2Ag", "space_group": "R-3m", "property": "Mössbauer parameters", "of": {"nucleus": "99Ru"}, "method": {"name": "r²SCAN", "program": "dft", "known_error": "In our tests its isomer shifts missed 11 measured ones by 0.06 mm/s on average, of a range of 1.9."}, "notes": ["The parameters are for atoms at rest. Velocities are for the γ ray of 89.4 keV. The coupling is eQVzz, for the excited level's tabulated quadrupole moment Q of +231 mb (Stone, IAEA, INDC(NDS)-0833, 2021).", "The isomer shift is against Ru metal, from the density at the nucleus by a straight line that is fitted to the measured shifts of 11 sites. Four of those are complex ions, which we calculated in salts of our own choice. We haven't compared this nucleus's calculated couplings with measured ones."], "structure": {"cell": {"a": 4.891, "c": 23.433}, "sites": [["Y", "6c", 0, 0, 0.1294], ["Y", "6c", 0, 0, 0.3804], ["Ru", "6c", 0, 0, 0.2523], ["Ag", "3a", 0, 0, 0]], "relaxed_in": "r²SCAN", "starting_structure": "a calculated one from the Alexandria database"}, "values": {"sites": {"Ru": {"isomer_shift_mm_per_s": 0.18, "quadrupole_coupling_mm_per_s": 0.08, "Vzz_1e21_V_per_m2": 1.05, "asymmetry": 0, "Vzz_axis": "along c (towards a neighbouring Y)"}}}, "ground_state": {"method": "r²SCAN", "program": "dft", "energy_above_hull_meV_per_atom": 64, "magnetic_order": "none"}, "notes_on_the_results": {"notes": ["By Löwdin's projections, Ru's d orbitals hold 7.67 electrons, and dxy + dx²−y² − (dxz + dyz)/2 − dz² is 0.00, with z along the axis of Vzz. These counts move charge from anions to cations, so they compare only between sites with like neighbours, and to about 0.03 electron. A positive imbalance makes Vzz more positive, but uneven p orbitals, which aren't counted, often outweigh it."]}, "run_times": {"this_property": ["r²SCAN single point with electric field gradients (7 atoms, 2,916 k-points): 13 s on 16 vCPUs (AMD EPYC).", "r²SCAN single point with electric field gradients (7 atoms, 1,323 k-points): 12 s on 4 vCPUs (AMD EPYC).", "r²SCAN single point (7 atoms, 500 k-points): 9 s on 4 vCPUs (AMD EPYC).", "Together these used 4.9 vCPU-minutes."]}}